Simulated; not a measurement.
{"material": "amorphous SiO₂/largely crystalline HfO₂ with an oxide layer of 75% V and 25% Zr", "family": "dipole layers between amorphous silica and largely crystalline hafnia", "design": {"dopant": "Zr", "codopant": "V", "share": 75}, "added_cations_1e14_per_cm2": {"V": 5.44, "Zr": 1.81}, "method": "Learned potentials made this structure. NEP89 quenched the two films, and PET-MAD relaxed them, and then, with every mass set to 25 u, melted the middle of the stack at 5000 K, held it at 3200 K for 4.5 ps, cooled it to 1400 K in 9 ps and then to 100 K, and relaxed it. r²SCAN at 500 eV (PAW, Γ point, dipole correction) then relaxed it for up to 12 steps, towards 0.12 eV/Å. Atoms tagged 0 stayed where the potentials put them, and those tagged 2 moved as one body. The undoped stacks' and crystalline oxides' values were calculated beforehand in the DFT code, with the same PAW files. A threshold shift is the vacuum step of a blank, which is the same stack with a layer of HfO₂, less this stack's.", "check_against_measurements": "This method missed its check: for six elements, differences between mean shifts were 0.32 V off, where 0.25 was allowed and predicting no change gives 0.44. That supports a large change's direction, and not its size. The other quantities are unchecked. No measured shift was compared for V. No measured shift was compared for Zr.", "limits": "There is no silicon channel, gate metal or fixed charge, and the layer was put at the interface by hand. The potentials have no explicit long-range electrostatics. PET-MAD's energies favour large dipoles more than r²SCAN's do, so it probably exaggerates differences between layers. The slab's free faces can set its gap. The melt's height is fixed by an assumed volume for each oxide, which the added thickness mostly repeats.", "note": "This is one small glass. Its step scatters from glass to glass by 0.6 to 1.2 V, depending on the layer, so only the mean of many is a prediction. A state's shares are as the DFT code divides it among the atoms, and another division would give other shares.", "zero_of_the_shifts": "The blank only adds HfO₂ to HfO₂, which should shift nothing, yet its vacuum step lies 0.26 ± 0.05 V from that of the stack with no layer, for an unknown cause. So the zero of these shifts is unsure by about that much, and those from the blank were mostly more negative than the measured ones. This layer's mean shift is negative from the blank and positive from the stack with no layer, so the calculation doesn't show which way it moves a threshold.", "threshold_shift_of_all_cells_V": {"mean": -0.141, "standard_error": 0.065, "cells": 125, "mean_from_the_stack_with_no_layer": 0.126}, "r2SCAN": {"vacuum_step_hafnia_less_silica_eV": -2.098, "slab_gap_eV": 2.169, "highest_filled_state_shares": {"O": 0.95, "Si": 0.0, "Hf": 0.03, "V": 0.02, "Zr": 0.01}, "lowest_empty_state_shares": {"O": 0.24, "Si": 0.0, "Hf": 0.04, "V": 0.72, "Zr": 0.0}, "threshold_shift_V": 0.636, "largest_force_left_eV_per_angstrom": 0.101, "dopants": {"V": {"effective_coordination_number": 3.96, "oxygen_bond_angstrom": 1.715, "share_of_its_oxygens_on_Si": 0.04, "share_of_its_oxygens_on_Hf": 0.78}, "Zr": {"effective_coordination_number": 4.65, "oxygen_bond_angstrom": 2.032, "share_of_its_oxygens_on_Si": 0.1, "share_of_its_oxygens_on_Hf": 0.7}}, "Si_O_Si_bridges": 46, "oxygens_on_one_Si": 4, "O_O_bonds": 0}, "structure_from_the_learned_potentials": {"cell_angstrom": [10.5, 10.5, 30.0], "elements": "O Si O O O O O O O O O O O Si Si Si O O Si Si O O O O Si Si O Si Si O Si O Si O O O O Si O Si Si O O O Si O O O O O Si O O O O O O O Si O Si O Si O O Si Si Si Si O O O Hf O O Hf Hf O O O O O O O O O O O O Hf O O O Hf O Hf O O O O O O Hf O Hf O O Hf Hf Hf O O Hf O O O Hf Hf O O O O Hf O Hf Hf O Hf O Hf O Hf O O Hf Hf O O O Hf O O O Hf O O V O V O O O O Zr V O O O O V O O V O V O O Zr O O O", "tags": "011001110001000011001101111100011001001110000010100101100001111000110011111211222221112122211112112122211122112122221122112121221122211222111212111111111111111111111111111", "positions_angstrom": [[9.02, 7.674, 6.174], [8.583, 7.658, 12.22], [3.39, 6.594, 10.692], [6.569, 7.898, 8.784], [5.704, 0.952, 7.826], [10.062, 7.26, 12.716], [1.167, 0.677, 15.343], [2.694, 1.848, 9.508], [7.184, 9.766, 6.236], [5.627, 4.313, 5.608], [6.888, 3.154, 7.493], [1.042, 2.803, 11.267], [9.786, 10.264, 6.134], [10.114, 6.482, 6.512], [3.222, 9.884, 6.454], [6.782, 3.162, 5.865], [0.052, 4.741, 12.614], [2.106, 6.341, 12.988], [4.653, 4.762, 6.874], [9.652, 3.538, 6.149], [5.808, 6.07, 10.519], [0.837, 6.405, 10.662], [3.261, 10.345, 8.007], [5.813, 2.802, 9.853], [6.099, 5.783, 12.066], [2.159, 6.102, 9.79], [1.996, 9.94, 10.364], [0.652, 6.18, 12.272], [9.175, 4.836, 8.771], [6.327, 1.685, 5.374], [5.993, 0.391, 6.302], [6.966, 10.031, 10.423], [3.038, 9.96, 11.625], [0.166, 2.249, 6.007], [3.303, 5.57, 6.45], [8.955, 2.721, 12.336], [5.41, 5.811, 7.84], [2.508, 6.942, 6.866], [4.433, 10.487, 10.97], [5.378, 2.944, 11.397], [7.708, 8.847, 9.522], [2.224, 7.022, 8.459], [3.272, 8.268, 6.374], [9.987, 6.098, 8.104], [8.67, 9.215, 6.665], [1.891, 0.118, 5.833], [8.529, 7.966, 10.617], [4.352, 3.371, 7.711], [6.103, 1.632, 12.083], [10.084, 5.055, 5.702], [0.534, 0.724, 6.537], [9.643, 4.235, 10.188], [1.067, 7.062, 6.155], [2.464, 0.427, 12.794], [6.158, 4.137, 12.224], [8.748, 9.251, 8.286], [8.274, 3.358, 5.293], [9.363, 3.619, 7.732], [5.638, 2.512, 8.299], [3.769, 3.174, 11.457], [5.928, 0.021, 11.611], [7.498, 6.443, 12.527], [10.105, 3.55, 11.6], [4.597, 10.316, 5.734], [0.81, 0.624, 8.166], [6.348, 6.304, 9.04], [2.425, 3.098, 10.48], [3.42, 6.959, 12.262], [2.168, 0.381, 9.056], [7.698, 5.417, 9.035], [5.879, 9.766, 13.015], [2.305, 4.484, 9.609], [7.125, 9.432, 14.551], [4.449, 2.635, 18.109], [4.866, 5.279, 15.869], [2.017, 0.806, 24.274], [0.912, 0.142, 17.378], [9.917, 4.263, 18.35], [3.766, 7.205, 24.706], [3.766, 10.012, 24.647], [7.265, 10.014, 24.654], [7.268, 1.955, 24.705], [3.767, 4.763, 24.652], [3.583, 6.248, 20.901], [7.387, 9.051, 21.003], [0.333, 6.143, 20.586], [9.007, 4.809, 22.698], [7.178, 2.813, 18.202], [9.016, 7.531, 22.891], [9.016, 0.809, 24.277], [5.515, 10.057, 22.693], [0.284, 6.176, 16.088], [9.304, 6.943, 18.14], [3.699, 7.403, 19.116], [0.307, 3.618, 21.11], [2.017, 6.057, 24.279], [3.172, 1.038, 20.146], [9.961, 1.449, 17.203], [9.006, 10.058, 22.692], [2.204, 5.997, 18.67], [7.264, 4.765, 24.66], [5.516, 4.809, 22.697], [5.518, 0.808, 24.278], [0.39, 8.855, 16.836], [5.565, 5.512, 20.57], [5.644, 7.559, 19.995], [3.766, 1.953, 24.704], [0.267, 3.394, 23.179], [1.93, 9.886, 20.492], [1.992, 5.013, 20.589], [2.014, 4.805, 22.696], [3.72, 8.905, 21.074], [3.768, 8.643, 23.176], [2.017, 2.278, 22.887], [5.517, 7.53, 22.893], [2.014, 10.054, 22.691], [8.885, 2.993, 17.149], [9.416, 4.908, 20.454], [0.264, 10.013, 24.644], [0.268, 7.205, 24.704], [4.835, 9.45, 18.643], [0.214, 8.954, 21.109], [0.267, 8.642, 23.174], [0.481, 0.348, 19.422], [7.267, 3.398, 23.181], [9.238, 10.151, 20.441], [7.268, 7.207, 24.707], [3.767, 3.394, 23.178], [7.055, 3.653, 20.906], [5.491, 9.675, 20.534], [0.268, 1.954, 24.703], [9.015, 6.059, 24.282], [5.519, 2.281, 22.893], [8.502, 9.43, 18.798], [1.21, 4.938, 17.369], [5.518, 6.058, 24.282], [9.017, 2.282, 22.89], [0.266, 4.763, 24.65], [3.286, 8.552, 12.345], [4.384, 3.297, 16.127], [8.544, 8.152, 15.719], [2.017, 7.528, 22.889], [8.752, 3.499, 15.317], [7.266, 8.648, 23.179], [5.987, 3.019, 15.014], [2.969, 0.413, 17.385], [3.468, 2.589, 19.5], [4.8, 6.354, 12.858], [9.822, 7.541, 16.613], [7.795, 0.777, 14.69], [5.563, 10.295, 16.265], [5.97, 1.128, 20.165], [8.636, 1.613, 20.182], [7.624, 2.557, 13.95], [2.636, 0.497, 14.559], [4.902, 5.413, 18.82], [3.9, 3.607, 20.9], [5.879, 7.734, 14.995], [3.587, 1.842, 14.935], [7.147, 2.284, 19.831], [8.291, 8.953, 13.081], [2.201, 8.728, 18.964], [5.378, 6.826, 16.284], [2.451, 3.962, 16.317], [4.185, 9.742, 16.936], [6.667, 6.962, 17.396], [7.678, 6.042, 20.288], [7.589, 7.662, 19.026], [4.028, 7.762, 17.014], [2.038, 3.427, 19.088], [3.305, 9.573, 15.231]]}, "structure_after_r2SCAN": {"cell_angstrom": [10.5, 10.5, 30.0], "elements": "O Si O O O O O O O O O O O Si Si Si O O Si Si O O O O Si Si O Si Si O Si O Si O O O O Si O Si Si O O O Si O O O O O Si O O O O O O O Si O Si O Si O O Si Si Si Si O O O Hf O O Hf Hf O O O O O O O O O O O O Hf O O O Hf O Hf O O O O O O Hf O Hf O O Hf Hf Hf O O Hf O O O Hf Hf O O O O Hf O Hf Hf O Hf O Hf O Hf O O Hf Hf O O O Hf O O O Hf O O V O V O O O O Zr V O O O O V O O V O V O O Zr O O O", "tags": "011001110001000011001101111100011001001110000010100101100001111000110011111211222221112122211112112122211122112122221122112121221122211222111212111111111111111111111111111", "positions_angstrom": [[9.02, 7.674, 6.174], [8.589, 7.687, 12.192], [3.38, 6.612, 10.705], [6.569, 7.898, 8.784], [5.704, 0.952, 7.826], [10.043, 7.249, 12.726], [1.199, 0.842, 15.195], [2.71, 1.842, 9.522], [7.184, 9.766, 6.236], [5.627, 4.313, 5.608], [6.888, 3.154, 7.493], [1.07, 2.816, 11.259], [9.786, 10.264, 6.134], [10.114, 6.482, 6.512], [3.222, 9.884, 6.454], [6.782, 3.162, 5.865], [0.09, 4.734, 12.623], [2.1, 6.389, 13.01], [4.653, 4.762, 6.874], [9.652, 3.538, 6.149], [5.795, 6.073, 10.517], [0.845, 6.412, 10.679], [3.261, 10.345, 8.007], [5.826, 2.846, 9.84], [6.092, 5.823, 12.065], [2.159, 6.113, 9.792], [2.004, 9.923, 10.35], [0.653, 6.19, 12.285], [9.175, 4.836, 8.771], [6.327, 1.685, 5.374], [5.993, 0.391, 6.302], [7.005, 10.066, 10.379], [3.08, 9.973, 11.573], [0.166, 2.249, 6.007], [3.303, 5.57, 6.45], [8.975, 2.733, 12.254], [5.41, 5.811, 7.84], [2.508, 6.942, 6.866], [4.466, 10.473, 10.891], [5.385, 2.988, 11.376], [7.713, 8.848, 9.504], [2.224, 7.022, 8.459], [3.272, 8.268, 6.374], [9.987, 6.098, 8.104], [8.67, 9.215, 6.665], [1.891, 0.118, 5.833], [8.523, 7.948, 10.589], [4.352, 3.371, 7.711], [6.097, 1.667, 12.04], [10.084, 5.055, 5.702], [0.534, 0.724, 6.537], [9.678, 4.273, 10.184], [1.067, 7.062, 6.155], [2.542, 0.525, 12.686], [6.179, 4.169, 12.218], [8.748, 9.251, 8.286], [8.274, 3.358, 5.293], [9.363, 3.619, 7.732], [5.638, 2.512, 8.299], [3.783, 3.224, 11.442], [5.952, 0.06, 11.542], [7.478, 6.5, 12.535], [10.146, 3.572, 11.575], [4.597, 10.316, 5.734], [0.81, 0.624, 8.166], [6.348, 6.304, 9.04], [2.444, 3.115, 10.464], [3.411, 6.992, 12.267], [2.168, 0.381, 9.056], [7.698, 5.417, 9.035], [5.91, 9.817, 12.947], [2.316, 4.497, 9.595], [7.196, 9.58, 14.448], [4.494, 2.903, 17.962], [4.928, 5.481, 15.749], [2.068, 1.122, 24.11], [0.966, 0.352, 17.221], [9.968, 4.479, 18.176], [3.817, 7.521, 24.542], [3.817, 10.328, 24.483], [7.316, 10.33, 24.49], [7.319, 2.272, 24.541], [3.818, 5.079, 24.488], [3.607, 6.56, 20.748], [7.437, 9.34, 20.841], [0.346, 6.418, 20.404], [9.058, 5.125, 22.534], [7.216, 3.078, 18.052], [9.066, 7.847, 22.726], [9.067, 1.125, 24.113], [5.566, 10.373, 22.529], [0.306, 6.392, 15.916], [9.331, 7.156, 18.008], [3.722, 7.693, 18.958], [0.358, 3.918, 20.943], [2.068, 6.373, 24.115], [3.177, 1.355, 19.968], [9.989, 1.627, 17.053], [9.056, 10.374, 22.528], [2.22, 6.297, 18.505], [7.315, 5.081, 24.496], [5.566, 5.125, 22.533], [5.569, 1.124, 24.114], [0.416, 9.06, 16.708], [5.589, 5.804, 20.413], [5.682, 7.838, 19.839], [3.817, 2.269, 24.54], [0.318, 3.71, 23.014], [1.964, 10.19, 20.339], [2.023, 5.32, 20.423], [2.065, 5.121, 22.532], [3.766, 9.222, 20.91], [3.819, 8.959, 23.012], [2.068, 2.594, 22.723], [5.568, 7.846, 22.729], [2.065, 10.37, 22.527], [8.937, 3.186, 16.996], [9.45, 5.169, 20.254], [0.315, 10.329, 24.48], [0.318, 7.521, 24.54], [4.885, 9.72, 18.486], [0.261, 9.242, 20.948], [0.318, 8.958, 23.01], [0.521, 0.639, 19.27], [7.318, 3.715, 23.017], [9.286, 10.431, 20.261], [7.319, 7.523, 24.543], [3.818, 3.71, 23.014], [7.088, 3.926, 20.747], [5.54, 9.958, 20.37], [0.319, 2.27, 24.539], [9.066, 6.375, 24.118], [5.57, 2.597, 22.728], [8.568, 9.674, 18.634], [1.255, 5.185, 17.213], [5.569, 6.374, 24.118], [9.068, 2.598, 22.726], [0.316, 5.079, 24.486], [3.3, 8.59, 12.345], [4.411, 3.503, 15.97], [8.562, 8.308, 15.588], [2.068, 7.844, 22.725], [8.825, 3.664, 15.162], [7.317, 8.964, 23.014], [6.051, 3.169, 14.966], [3.038, 0.689, 17.182], [3.517, 2.898, 19.349], [4.793, 6.382, 12.859], [9.861, 7.738, 16.477], [7.853, 0.916, 14.596], [5.643, 10.567, 16.144], [5.942, 1.428, 19.994], [8.637, 1.875, 20.035], [7.66, 2.69, 13.848], [2.689, 0.697, 14.43], [4.903, 5.679, 18.677], [3.947, 3.912, 20.752], [5.898, 7.92, 14.87], [3.604, 2.087, 14.737], [7.154, 2.557, 19.674], [8.34, 9.032, 12.989], [2.244, 9.06, 18.792], [5.402, 7.04, 16.17], [2.481, 4.2, 16.174], [4.256, 10.004, 16.777], [6.686, 7.216, 17.284], [7.713, 6.303, 20.145], [7.629, 7.922, 18.894], [4.059, 8.012, 16.869], [2.086, 3.733, 18.933], [3.406, 9.781, 15.074]]}, "run_times": ["melt and quench of 2 cells with the learned potential PET-MAD, 64 runs (171 atoms): 2,370 to 6,006 s each on 4 vCPUs (AMD EPYC, Intel Xeon).", "r²SCAN relaxation, 128 runs (171 atoms): 114 to 1,258 s each on 16 vCPUs (AMD EPYC, Intel Xeon).", "HSE06 single point, 3 runs (171 atoms): 1,173 to 1,382 s each on 16 vCPUs (Intel Xeon)."]}